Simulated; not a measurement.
{"formula": "ZrSiO4", "space_group": "I4_1/a", "property": "point defect", "of": {"defect": "Al on Si's site"}, "method": {"name": "HSE06 supercell at one k-point, with the atoms held where r²SCAN left them after a search in PBEsol, and corrected for its size", "program": "VASP 6.6.1, with our DFT code for the band gap and the permittivities, and pydefect 0.10.1 for the correction", "known_error": "Only two deep acceptors' levels were checked, which were 0.06 and 0.13 eV deeper than measured; it binds localised holes less deeply than our study in r²SCAN, by up to 2 eV in the widest gaps."}, "notes": ["Charges from +3 to −1 were calculated, in a supercell of 96 atoms whose images lie 9.5 Å apart. There, at one mean-value k-point, away from Γ, VASP relaxed 14 defect structures with PBEsol, and then, with r²SCAN, the best at each charge that the defect held. A relaxation stops, often at its first step in the second functional, once it is predicted to gain under 4 meV more in the first or 8 meV in the second, and that gain is counted. One that runs out of steps may have up to 50 meV left. The size correction (after Kumagai and Oba) uses a static permittivity of 13.6 to 15.6 by axis.", "This Al has no valence electron left to give once the defect's charge is −1, so at +1 the further holes are on the host's atoms, some of which may have formed a new bond. Only the nearest neighbours are listed, so longer bonds may be left out.", "The remaining notes are on the crystal's structure and ground state.", "The measured crystal that matches it was made under high pressure, and may be only metastable at normal pressure.", "A real form can lie above another if it is made at high pressure or temperature. DFT can also misrank two forms, as r²SCAN puts rutile above anatase, and hcp Co above bcc.", "The gap in r²SCAN is typically 20 to 30% too narrow, by our tests."], "caution": "Some of these results are doubtful; see the notes after them.", "structure": {"origin_choice": 2, "cell": {"a": 4.739, "c": 10.534}, "sites": [["Zr", "4a", 0, 0.25, 0.125], ["Si", "4b", 0, 0.25, 0.625], ["O", "16f", 0.1569, 0.0087, 0.2977]], "relaxed_in": "r²SCAN", "starting_structure": "a measured one from the Crystallography Open Database"}, "values": {"host_band_gap_eV": 5.98, "stable_charges": [1, 0, -1], "transition_levels": [{"charges": "+1/0", "above_valence_band_eV": 0.53, "below_conduction_band_eV": 5.45}, {"charges": "0/-1", "above_valence_band_eV": 0.7, "below_conduction_band_eV": 5.28}]}, "ground_state": {"method": "r²SCAN", "program": "our DFT code", "energy_above_hull_meV_per_atom": 69, "magnetic_order": "none"}, "notes_on_the_results": {"notes": ["VASP then ran HSE06 on five of the defect's structures and on the perfect cell, with the atoms held. Those are the states that were stable in r²SCAN or might become so, and the hybrid hasn't tested any other charge. The valence-band top is the perfect cell's highest level, moved by r²SCAN's step from its k-point to the true top, and the gap of 6.0 eV is HSE06's by our DFT code.", "As the Fermi level rises through the gap, the defect's charge goes from +1 to 0, then −1. (+1/0) lies 0.53 eV above the valence-band top and 5.45 eV below the conduction-band bottom. (0/−1) lies 0.70 eV above the valence-band top and 5.28 eV below the conduction-band bottom.", "Counting from the valence-band top, the study from r²SCAN's energies, in the same gap, has (+1/0) unsettled at 0.13 eV; (0/−1) at 1.01 eV. That study's energy at a charge of 0 isn't plain r²SCAN's, whose self-interaction tends to spread a carrier. The trapped hole's energy is taken from its orbital, as calculated in the same structure without that carrier.", "At a charge of −1, it has 4 O at 1.77 Å, where Si had 4 O at 1.65 Å. At a charge of 0, with one unpaired electron and 66% of the atoms' spin on one O, it has 4 O at 1.75 to 1.84 Å, where Si had 4 O at 1.65 Å. At a charge of +1, it has 5 O at 1.70 to 1.92 Å, where Si had 4 O at 1.65 Å, and lies 0.6 Å off the site, and one O atom has moved 0.9 Å off its site.", "At a charge of +2, HSE06 leaves a force of 0.7 eV/Å, net of any in the perfect cell, on an atom of a localised state that misses being stable by 0.14 eV, so that state might gain up to some tenths of an eV by relaxing. With self-interaction taken out, the study in r²SCAN traps a hole 1.01 eV from the valence-band top, at a charge of 0. Methods can differ by half an eV or more on such a carrier, even on one structure.", "The charge 0 is stable by only 0.08 eV, which is within this method's error, so it may not be stable at all. In the study in r²SCAN, the last hole at a charge of +1 is bound hardly more deeply, if at all, than one that traps itself in the perfect crystal, which gains 0.44 eV with its self-interaction avoided. So it may belong or pass to the host, and that charge may not be stable. HSE06 often makes so wide a gap too narrow, by a few tenths of an eV or, in the widest, by over 2 eV, so levels may lie further from one edge or both than is given, and one just inside the true gap may be missed.", "The remaining notes are on the crystal's structure and ground state.", "The crystal lies 69 meV per atom above another structure of this formula, a measured one (COD 9005518) in space group I4_1/amd."]}, "run_times": {"this_property": ["Our DFT code, r²SCAN single point (12 atoms, 75 k-points): 5 s on 4 vCPUs (AMD EPYC).", "Our DFT code, HSE06 single point with band energies (12 atoms, 4×4×4 k-mesh, bands at 2 k-points): 21 s on 16 vCPUs (AMD EPYC).", "Our DFT code, r²SCAN single point with band energies (12 atoms, 147 k-points, bands at 4 k-points): 6 s on 4 vCPUs (AMD EPYC).", "Our DFT code, r²SCAN DFPT Γ-point phonons, permittivity and Born charges with their ground state (12 atoms, 75 k-points, further k-points of its own for the field's response): 12 s on 16 vCPUs (AMD EPYC).", "pydefect, finite-size charge corrections, 22 runs: 2 to 5 s each on 4 vCPUs, summing to 65 s.", "Its runs, timed or not, include those on the perfect crystal, and the semilocal search for the defect's structures."]}}